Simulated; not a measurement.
{"formula": "CaIrInSn", "space_group": "C2/m", "property": "Mössbauer parameters", "of": {"nucleus": "193Ir"}, "method": {"name": "r²SCAN", "program": "dft", "known_error": "These runs use's own PAW data, which differ from the ground state's."}, "notes": ["Spin–orbit coupling is left out, which can move the gradients at and beside Ir, In and Sn. In our tests it moved some heavy elements' by next to nothing, and Bi's in Bi₂Se₃ by over half."], "structure": {"cell": {"a": 10.689, "b": 4.369, "c": 7.664, "beta": 90.6}, "sites": [["Ca", "4i", 0.0669, 0, 0.2513], ["Ir", "4i", 0.2132, 0, 0.7388], ["In", "4i", 0.3514, 0, 0.0459], ["Sn", "4i", 0.3545, 0, 0.4464]], "relaxed_in": "r²SCAN", "starting_structure": "a calculated one from the Open Quantum Materials Database"}, "values": {"sites": {"Ir": {"isomer_shift_mm_per_s": 0.06, "quadrupole_splitting_mm_per_s": -1.14, "Vzz_1e21_V_per_m2": -6.76, "asymmetry": 0.77, "Vzz_axis": "along b"}}}, "ground_state": {"method": "r²SCAN", "program": "dft", "energy_above_hull_meV_per_atom": 0, "magnetic_order": "none"}, "notes_on_the_results": {"notes": ["The parameters are for atoms at rest. Velocities are for the γ ray of 73 keV. The splitting has the sign of eQVzz, for the ground level's tabulated quadrupole moment Q of +751 mb (Stone, IAEA, INDC(NDS)-0833, 2021).", "By Löwdin's projections in the DFT code, Ir's d orbitals hold 8.27 electrons, and dxy + dx²−y² − (dxz + dyz)/2 − dz² is 0.00, with z along the axis of Vzz. These counts move charge from anions to cations, so they compare only between sites with like neighbours, and to about 0.03 electron. A positive imbalance makes Vzz more positive, but uneven p orbitals, which aren't counted, often outweigh it.", "The isomer shift is against Ir metal, from the density at the nucleus by a straight line that is fitted to the measured shifts of 7 sites. So few sites make the known error itself unsure, and five of them are complex ions, which we calculated in salts of our own choice."]}, "run_times": {"this_property": ["r²SCAN single point with electric field gradients (8 atoms, 2,240 k-points): 30 s on 16 vCPUs (Intel Xeon).", "r²SCAN single point with electric field gradients on a coarser k-mesh as a check (8 atoms, 1,080 k-points): 54 s on 4 vCPUs (Intel Xeon).", "r²SCAN single point (8 atoms, 540 k-points): 8 s on 16 vCPUs (AMD EPYC).", "Together these used 14 vCPU-minutes."]}}